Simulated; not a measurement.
{"subject": "A step of wet etching: the Si–N bond of Si(OH)₃–NHSi(OH)₃, attacked in water by F⁻ with NH₄⁺, with 3 further water molecules", "context": "The cluster is a free molecule that stands for one site of silicon nitride, with no lattice to hold it. The etchant is met in ammonium fluoride. Clusters and etchants are crossed systematically, so this needn't be a workable etch, and one step's rate isn't a film's etch rate.", "cluster_smiles": "O[Si](O)(O)[NH:2][Si:1](O)(O)O", "etchant_smiles": "[F-:3].[NH4+]", "numbered_atoms": "1 is the centre, 2 leaves it, and 3 or an atom like it attacks. Protons on N, O, S and halogens are free to move, so the names are of the starting forms.", "total_charge": 0, "method": {"search": "A learned potential (OrbMol-v2), with a correction for the solvent that we fitted to DFT, searched at random for the complexes, intermediates and saddles, with protons passing directly or by way of the other molecules. It kept only paths on which the named etchant breaks the named bond, though a water may bind the centre too, and which leave the cluster's other bonds whole. So an attack by another of the molecules, on another bond or on a capping group may be faster. Most of that search ran on a quicker network that we taught to copy the potential, which then refined the lowest. All structures are closed shells, so no path by way of radicals, or of the solid's own electrons and holes, was searched.", "structures_and_vibrations": "B3LYP-D4 in PySCF, in a C-PCM continuum of water with SMD's radii (but at least 2 Å for metals), then converged the lowest candidates, followed each saddle downhill to both its ends by relaxations in short steps, and gave the vibrations, by differences of its forces. Its basis is def2-SVP on H to F, and def2-TZVP on heavier atoms without the main groups' f functions, with diffuse functions on N, chalcogens and halogens. Every structure, vibration and energy here is from DFT or beyond. ", "energies": "Final energies are single points by PySCF, in the def2-TZVPD basis with density fitting, in SMD's continuum of water at 25 °C, with SMD18's radii for Br and I and at least 2 Å for each metal. Elements past Kr have def2's scalar-relativistic core potentials, and there is no other relativity, no spin–orbit coupling and no counterpoise correction. The second continuum is C-PCM, with 1.2 times the van der Waals radii (1.32 Å for H, and at least 2.4 Å for metals) and no surface tensions. The values in a vacuum are on the same structures. There most ions with two or more negative charges don't bind their last electrons, which only the basis holds in. CCSD(T) is a composite estimate of its basis limit in a vacuum, with ωB97M-V's solvation energy added: Hartree–Fock in quadruple zeta, MP2's correlation extrapolated from triple and quadruple zeta (both by PySCF), and Psi4's DLPNO-CCSD(T) less its local MP2 in triple zeta, with its normal cut-offs, but for a tight one on pairs and looser ones on triples. The bases are jun-cc-pV(n+d)Z for H, B to F and Al to Cl, cc-pwCVnZ for the d block, and aug-cc-pwCVnZ less its highest diffuse shell for the heavier p block, with core potentials from Cu on. The d block's outer cores and the heavier p block's d shells are correlated, and other cores are frozen. On 14 small reactions of ours, the local approximation was 0.014 eV (0.6% of their mean size) from canonical CCSD(T) on average, and at most 0.04 eV (3%), and bound every complex a little too weakly.", "charges_and_bond_orders": "Charges, Wiberg's bond orders (both in intrinsic atomic orbitals) and frontier levels are ωB97M-V's in SMD. Atoms are numbered by their lines in that point's own structure, and angles are in degrees.", "free_energies": "A free energy adds to each method's energy the zero-point and thermal terms of a rigid rotor and harmonic oscillator, with Grimme's free-rotor entropy for soft modes, at 1 mol/L. Each state is the lowest arrangement that was found for it, with no symmetry number or entropy of conformers, so values are for one bond. Changes of conformer and of hydrogen bonds, the moves of protons away from an intermediate's centre or within the reactants' and products' complexes, and a metal's uptake of water are all taken to be fast.", "barriers_and_rates": "The barrier is the largest rise in free energy along the path, from the separate reactants, their complex, or any intermediate that is reached before that rise's top. B3LYP-D4, with estimated thermal terms, judges which minima off the path are so reached. But where such a minimum seemed deep enough to raise the barrier, and its way in lay within about 30 kJ/mol of that top, ωB97M-V at 25 °C settles it for all methods. Every method's barrier is along the path that is lowest by ωB97M-V, which needn't be its own lowest. Rates are Eyring's, with no tunnelling or recrossing. The continuum is that of pure water at 25 °C at every temperature, which is a rough stand-in for a hot or concentrated bath, and its own entropy is counted in the energy. Bringing molecules together costs a gas's entropy here, so a barrier from the separate reactants probably grows too fast with temperature, by roughly 15 kJ/mol in 100 K, and these rates give no reliable activation energy."}, "known_errors": "These calculations missed their check against measurements, in every method. On 31 measured rates of molecules in water, ωB97M-V's barriers are 13 kJ/mol (17%) off on average, which is over a hundredfold in rate. It orders 49 of 53 clearly different pairs of molecules' rates rightly, but its differences are about as far off as the measured ones are large. Against 19 etch rates of Si, Ge and their compounds, each taken as one site's barrier, it's 27 kJ/mol (30%) off, and orders only 16 of 21 clear pairs rightly, so it doesn't predict selectivities. Its 22 activation energies are 30 kJ/mol (51%) too low on average. No molecule tested an oxidation, fluoride's attack on Si, or any bond of Si or Ge but Si–O, and nothing tested HfO₂, ZrO₂, a low-k film or any III–V compound but AlN. For Si–N bonds, ωB97M-V's barriers are 38 kJ/mol (40%) too low on average against six etch rates of silicon nitride, and they wrongly make it faster than silica in dilute HF. In our own tests, three new searches in place of the one, with an earlier and less thorough way of following them up, moved 102 barriers by 4 kJ/mol (6%) on average, 13 of them by over 10, and by at most 26. Converging and vibrating the structures again in a triple-zeta basis on every atom moved 21 smaller cases' barriers by 1.2 kJ/mol (1.4%) on average, and by at most 4. The forces leave out the grid's response. Adding it, on a finer grid, moved 34 structures' free energies by 0.3 kJ/mol on average (0.4% of a typical barrier), and by at most 3.", "separate_reactants": {"about": "The zero of every level is the cluster alone at 1 mol/L, and the etchant together with its waters at 1 mol/L, each in the continuum. That leaves out the coming together of F⁻ and NH₄⁺ from a dilute bath, whose free energy is −6 kJ/mol by ωB97M-V at 1 mol/L, from three waters round each. The etchant's waters are arranged as in a further search, for forms with fewer hydrogen bonds, whose softer vibrations lower the free energy. ", "cluster": {"centre": "Si6", "centre's_charge": 1.92, "centre's_neighbours": [{"atoms": "Si6–N5", "group": "NH(Si), which leaves", "length_ang": 1.708, "bond_order": 0.77, "charge": -1.23, "hydrogen_bonds_accepted": 0}, {"atoms": "Si6–O7", "group": "OH", "length_ang": 1.647, "bond_order": 0.72, "charge": -0.89, "hydrogen_bonds_accepted": 1, "angle_from_the_leaving_atom": 103}, {"atoms": "Si6–O8", "group": "OH", "length_ang": 1.639, "bond_order": 0.75, "charge": -0.91, "hydrogen_bonds_accepted": 0, "angle_from_the_leaving_atom": 115}, {"atoms": "Si6–O9", "group": "OH", "length_ang": 1.639, "bond_order": 0.75, "charge": -0.91, "hydrogen_bonds_accepted": 0, "angle_from_the_leaving_atom": 114}], "highest_filled_eV": -10.229, "lowest_empty_eV": 0.48, "imaginary_modes_counted_as_real_per_cm": ["21i"]}, "etchant_with_its_waters": {"molecules": "F⁻ + NH₄⁺ + 3 H₂O", "highest_filled_eV": -11.274, "imaginary_modes_counted_as_real_per_cm": ["50i", "33i", "23i", "15i"]}}, "mechanism": "associative: the centre takes a new group, and the bond breaks afterwards", "lowest_path_found": [{"point": "the reactants' complex", "molecules": "Si₂H₇NO₆ + F⁻ + NH₄⁺ + 3 H₂O", "free_energy_at_25_C_kJ_per_mol": {"ωB97M-V": 11.0, "PBE0-D3(BJ)": 5.4, "r²SCAN-D4": 1.8, "LC-ωPBE-D3(BJ)": 16.2, "ωB97M-V in C-PCM": 2.4}, "energy_without_thermal_terms_by_ωB97M-V_kJ_per_mol": -79.1, "centre": "Si6", "centre's_charge": 1.9, "centre's_neighbours": [{"atoms": "Si6–N5", "group": "NH(Si), which leaves", "length_ang": 1.716, "bond_order": 0.76, "charge": -1.23, "hydrogen_bonds_accepted": 0}, {"atoms": "Si6–O7", "group": "OH", "length_ang": 1.639, "bond_order": 0.76, "charge": -0.95, "hydrogen_bonds_accepted": 0, "angle_from_the_leaving_atom": 115}, {"atoms": "Si6–O8", "group": "OH", "length_ang": 1.642, "bond_order": 0.75, "charge": -0.91, "hydrogen_bonds_accepted": 0, "angle_from_the_leaving_atom": 105}, {"atoms": "Si6–O9", "group": "OH", "length_ang": 1.642, "bond_order": 0.74, "charge": -0.92, "hydrogen_bonds_accepted": 1, "angle_from_the_leaving_atom": 111}]}, {"point": "saddle 1", "what": "Between the two ends of its descents, Si6–F10 forms.", "unstable_mode_per_cm": "170i", "that_mode_mostly_changes": ["Si6–F10"], "free_energy_at_25_C_kJ_per_mol": {"ωB97M-V": 42.9, "PBE0-D3(BJ)": 44.5, "r²SCAN-D4": 38.7, "LC-ωPBE-D3(BJ)": 51.5, "ωB97M-V in C-PCM": 34.1}, "energy_without_thermal_terms_by_ωB97M-V_kJ_per_mol": -53.7, "centre": "Si6", "centre's_charge": 1.87, "centre's_neighbours": [{"atoms": "Si6–N5", "group": "NH(Si), which leaves", "length_ang": 1.718, "bond_order": 0.76, "charge": -1.22, "hydrogen_bonds_accepted": 0}, {"atoms": "Si6–O7", "group": "OH", "length_ang": 1.67, "bond_order": 0.69, "charge": -0.9, "hydrogen_bonds_accepted": 1, "angle_from_the_leaving_atom": 118}, {"atoms": "Si6–O8", "group": "OH", "length_ang": 1.658, "bond_order": 0.73, "charge": -0.91, "hydrogen_bonds_accepted": 0, "angle_from_the_leaving_atom": 121}, {"atoms": "Si6–O9", "group": "OH", "length_ang": 1.692, "bond_order": 0.64, "charge": -0.9, "hydrogen_bonds_accepted": 1, "angle_from_the_leaving_atom": 97}, {"atoms": "Si6–F10", "group": "F", "length_ang": 2.209, "bond_order": 0.21, "charge": -0.67, "hydrogen_bonds_accepted": 2, "angle_from_the_leaving_atom": 85}]}, {"point": "intermediate 1", "what": "an adduct", "molecules": "Si₂H₇NO₆F⁻ + NH₄⁺ + 3 H₂O", "free_energy_at_25_C_kJ_per_mol": {"ωB97M-V": 31.2, "PBE0-D3(BJ)": 28.3, "r²SCAN-D4": 25.9, "LC-ωPBE-D3(BJ)": 37.5, "ωB97M-V in C-PCM": 21.2}, "energy_without_thermal_terms_by_ωB97M-V_kJ_per_mol": -64.6, "centre": "Si6", "centre's_charge": 1.86, "centre's_neighbours": [{"atoms": "Si6–N5", "group": "NH(Si), which leaves", "length_ang": 1.747, "bond_order": 0.72, "charge": -1.21, "hydrogen_bonds_accepted": 0}, {"atoms": "Si6–O7", "group": "OH", "length_ang": 1.685, "bond_order": 0.7, "charge": -0.93, "hydrogen_bonds_accepted": 0, "angle_from_the_leaving_atom": 120}, {"atoms": "Si6–O8", "group": "OH", "length_ang": 1.702, "bond_order": 0.65, "charge": -0.9, "hydrogen_bonds_accepted": 1, "angle_from_the_leaving_atom": 121}, {"atoms": "Si6–O9", "group": "OH", "length_ang": 1.767, "bond_order": 0.55, "charge": -0.9, "hydrogen_bonds_accepted": 1, "angle_from_the_leaving_atom": 93}, {"atoms": "Si6–F10", "group": "F", "length_ang": 1.779, "bond_order": 0.43, "charge": -0.64, "hydrogen_bonds_accepted": 1, "angle_from_the_leaving_atom": 89}]}, {"point": "saddle 2", "what": "Between the two ends of its descents, H24 moves from N11 to N5.", "unstable_mode_per_cm": "1110i", "that_mode_mostly_changes": ["N5–H24", "N11–H24"], "free_energy_at_25_C_kJ_per_mol": {"ωB97M-V": 46.9, "PBE0-D3(BJ)": 39.3, "r²SCAN-D4": 33.2, "LC-ωPBE-D3(BJ)": 52.2, "ωB97M-V in C-PCM": 34.3}, "energy_without_thermal_terms_by_ωB97M-V_kJ_per_mol": -42.4, "centre": "Si6", "centre's_charge": 1.88, "centre's_neighbours": [{"atoms": "Si6–N5", "group": "NH₂(Si), which leaves", "length_ang": 1.89, "bond_order": 0.51, "charge": -1.09, "hydrogen_bonds_accepted": 0}, {"atoms": "Si6–O7", "group": "OH", "length_ang": 1.673, "bond_order": 0.71, "charge": -0.92, "hydrogen_bonds_accepted": 0, "angle_from_the_leaving_atom": 89}, {"atoms": "Si6–O8", "group": "OH", "length_ang": 1.686, "bond_order": 0.68, "charge": -0.9, "hydrogen_bonds_accepted": 1, "angle_from_the_leaving_atom": 90}, {"atoms": "Si6–O9", "group": "OH", "length_ang": 1.7, "bond_order": 0.64, "charge": -0.86, "hydrogen_bonds_accepted": 2, "angle_from_the_leaving_atom": 89}, {"atoms": "Si6–F10", "group": "F", "length_ang": 1.734, "bond_order": 0.49, "charge": -0.65, "hydrogen_bonds_accepted": 0, "angle_from_the_leaving_atom": 179}], "other_changing_bonds": [{"atoms": "N5–H24", "length_ang": 1.303, "bond_order": 0.42}, {"atoms": "N11–H24", "length_ang": 1.306, "bond_order": 0.43}]}, {"point": "intermediate 2", "what": "an adduct", "molecules": "Si₂H₇NO₆F⁻ + NH₄⁺ + 3 H₂O", "free_energy_at_25_C_kJ_per_mol": {"ωB97M-V": 15.5, "PBE0-D3(BJ)": 9.0, "r²SCAN-D4": 2.5, "LC-ωPBE-D3(BJ)": 18.6, "ωB97M-V in C-PCM": 4.2}, "energy_without_thermal_terms_by_ωB97M-V_kJ_per_mol": -82.4, "centre": "Si6", "centre's_charge": 1.9, "centre's_neighbours": [{"atoms": "Si6–N5", "group": "NH₂(Si), which leaves", "length_ang": 1.998, "bond_order": 0.41, "charge": -0.97, "hydrogen_bonds_accepted": 0}, {"atoms": "Si6–O7", "group": "OH", "length_ang": 1.679, "bond_order": 0.68, "charge": -0.9, "hydrogen_bonds_accepted": 1, "angle_from_the_leaving_atom": 86}, {"atoms": "Si6–O8", "group": "OH", "length_ang": 1.669, "bond_order": 0.72, "charge": -0.92, "hydrogen_bonds_accepted": 0, "angle_from_the_leaving_atom": 86}, {"atoms": "Si6–O9", "group": "OH", "length_ang": 1.666, "bond_order": 0.7, "charge": -0.91, "hydrogen_bonds_accepted": 1, "angle_from_the_leaving_atom": 91}, {"atoms": "Si6–F10", "group": "F", "length_ang": 1.703, "bond_order": 0.52, "charge": -0.64, "hydrogen_bonds_accepted": 0, "angle_from_the_leaving_atom": 177}]}, {"point": "saddle 3", "what": "Between the two ends of its descents, Si6–N5 breaks.", "unstable_mode_per_cm": "154i", "that_mode_mostly_changes": ["N5–Si6"], "free_energy_at_25_C_kJ_per_mol": {"ωB97M-V": 30.6, "PBE0-D3(BJ)": 28.3, "r²SCAN-D4": 19.1, "LC-ωPBE-D3(BJ)": 39.9, "ωB97M-V in C-PCM": 20.5}, "energy_without_thermal_terms_by_ωB97M-V_kJ_per_mol": -69.3, "centre": "Si6", "centre's_charge": 1.93, "centre's_neighbours": [{"atoms": "Si6–N5", "group": "NH₂(Si), which leaves", "length_ang": 2.371, "bond_order": 0.22, "charge": -0.99, "hydrogen_bonds_accepted": 0}, {"atoms": "Si6–O7", "group": "OH", "length_ang": 1.658, "bond_order": 0.72, "charge": -0.92, "hydrogen_bonds_accepted": 0, "angle_from_the_leaving_atom": 79}, {"atoms": "Si6–O8", "group": "OH", "length_ang": 1.645, "bond_order": 0.74, "charge": -0.93, "hydrogen_bonds_accepted": 0, "angle_from_the_leaving_atom": 86}, {"atoms": "Si6–O9", "group": "OH", "length_ang": 1.639, "bond_order": 0.76, "charge": -0.94, "hydrogen_bonds_accepted": 0, "angle_from_the_leaving_atom": 86}, {"atoms": "Si6–F10", "group": "F", "length_ang": 1.66, "bond_order": 0.55, "charge": -0.63, "hydrogen_bonds_accepted": 0, "angle_from_the_leaving_atom": 175}]}, {"point": "the products' complex", "molecules": "SiH₅NO₃ + SiH₂O₃F⁻ + NH₄⁺ + 3 H₂O", "free_energy_at_25_C_kJ_per_mol": {"ωB97M-V": -9.7, "PBE0-D3(BJ)": -18.2, "r²SCAN-D4": -24.7, "LC-ωPBE-D3(BJ)": -2.2, "ωB97M-V in C-PCM": -18.7}, "energy_without_thermal_terms_by_ωB97M-V_kJ_per_mol": -96.0, "centre": "Si6", "centre's_charge": 1.93, "centre's_neighbours": [{"atoms": "Si6–N5", "group": "NH₂(Si), which leaves", "length_ang": 3.802, "bond_order": 0, "charge": -1.03, "hydrogen_bonds_accepted": 1}, {"atoms": "Si6–O7", "group": "OH", "length_ang": 1.657, "bond_order": 0.7, "charge": -0.9, "hydrogen_bonds_accepted": 1}, {"atoms": "Si6–O8", "group": "OH", "length_ang": 1.633, "bond_order": 0.75, "charge": -0.92, "hydrogen_bonds_accepted": 1}, {"atoms": "Si6–O9", "group": "O", "length_ang": 1.582, "bond_order": 0.94, "charge": -1.05, "hydrogen_bonds_accepted": 3}, {"atoms": "Si6–F10", "group": "F", "length_ang": 1.628, "bond_order": 0.6, "charge": -0.6, "hydrogen_bonds_accepted": 0}]}], "barrier": {"at_25_C_kJ_per_mol": {"ωB97M-V": 46.9, "PBE0-D3(BJ)": 44.5, "r²SCAN-D4": 38.7, "LC-ωPBE-D3(BJ)": 52.2, "ωB97M-V in C-PCM": 34.3}, "range_over_the_methods_kJ_per_mol": 17.9, "that_range_as_percent_of_ωB97M-V's_barrier": 38, "by_ωB97M-V_it_runs": "from the separate reactants to saddle 2", "its_parts_by_ωB97M-V_kJ_per_mol": {"energy_in_a_vacuum": -197.8, "the_continuum": 155.4, "zero_point_energy": 15.4, "thermal_enthalpy": -12.0, "minus_T_times_entropy": 85.8}, "the_same_rise_by_the_structures'_B3LYP-D4_kJ_per_mol": 53.6}, "rates": [{"celsius": 25, "barrier_by_ωB97M-V_kJ_per_mol": 46.9, "log10_of_the_rate_per_second_with_1_mol_per_L_of_etchant_with_its_parts_together": {"ωB97M-V": 4.6, "PBE0-D3(BJ)": 5.0, "r²SCAN-D4": 6.0, "LC-ωPBE-D3(BJ)": 3.6, "ωB97M-V in C-PCM": 6.8}}, {"celsius": 80, "barrier_by_ωB97M-V_kJ_per_mol": 61.4, "log10_of_the_rate_per_second_with_1_mol_per_L_of_etchant_with_its_parts_together": {"ωB97M-V": 3.8, "PBE0-D3(BJ)": 4.2, "r²SCAN-D4": 5.1, "LC-ωPBE-D3(BJ)": 3.0, "ωB97M-V in C-PCM": 5.6}}], "net_reaction": {"about": "That bond's reaction with the neutral reagent, between separate molecules in the continuum with no explicit water, each at 1 mol/L but for water, which is pure. Against eight measured equilibria, ωB97M-V's net reactions are 28 kJ/mol (109%) too favourable for the four in which HF replaces a borate's OH, and 6 (47%) off on average for the rest. Against the NBS tables (Wagman et al., J. Phys. Chem. Ref. Data 11, Suppl. 2, 1982), ωB97M-V in SMD hydrates a lone HF 14 kJ/mol (43%) too weakly, and a water 4 kJ/mol (16%) too strongly, which by itself makes the side with HF too high.", "smiles": "F + O[Si](O)(O)N[Si](O)(O)O >> N[Si](O)(O)O + O[Si](O)(O)F", "free_energy_at_25_C_kJ_per_mol": {"ωB97M-V": -75.5, "PBE0-D3(BJ)": -70.1, "r²SCAN-D4": -78.8, "LC-ωPBE-D3(BJ)": -70.8, "CCSD(T)": -75.3, "ωB97M-V in C-PCM": -75.8}, "energy_without_thermal_terms_by_ωB97M-V_kJ_per_mol": -60.1}, "other_saddles_or_held_points": {"about": "These are the structures' own B3LYP-D4 energies, with no thermal terms, above the reactants' complex. None is on the paths above.", "list": [{"between": ["the reactants' complex", "intermediate 2"], "is_a_saddle": true, "energy_kJ_per_mol": 72.6, "changing_bonds_ang": ["Si–F 2.41"]}]}, "starts_in_the_search": 10345, "series": ["Si(OH)₃ bound to N, in which what changes is the group that leaves", "M(OH)₃–NHM(OH)₃, in which what changes is the element M", "Si(OH)₃–NHSi(OH)₃ with each etchant"], "structures_ang": {"the separate cluster": ["O -0.896 0.297 1.940", "Si 0.588 0.713 1.385", "O 0.859 2.322 1.573", "O 1.784 0.120 2.341", "N 0.717 0.187 -0.244", "Si -0.351 -0.601 -1.319", "O -1.670 -0.917 -0.385", "O -0.733 0.260 -2.660", "O 0.286 -1.947 -2.003", "H -1.456 -0.188 1.298", "H 0.291 2.936 1.086", "H 1.889 -0.842 2.390", "H 1.627 0.395 -0.664", "H -2.486 -1.257 -0.782", "H -1.093 1.152 -2.542", "H 0.642 -2.630 -1.414"], "the reactants' complex": ["O -0.379 -1.377 -0.123", "Si -1.321 -0.936 1.146", "O -2.898 -1.095 0.726", "O -1.055 -1.929 2.425", "N -1.022 0.710 1.518", "Si 0.179 1.805 0.969", "O 1.720 1.350 1.291", "O -0.112 3.193 1.797", "O 0.102 2.006 -0.659", "F 2.137 -1.034 0.258", "N 1.811 0.283 -2.124", "O 1.672 -2.159 2.636", "O -2.096 1.434 -2.060", "O -0.815 -0.894 -2.744", "H 0.616 -1.326 -0.004", "H -3.282 -1.984 0.699", "H -0.094 -2.063 2.632", "H -1.506 1.034 2.359", "H 1.989 0.462 0.935", "H 0.512 3.928 1.705", "H -0.768 1.863 -1.126", "H 1.314 1.103 -1.719", "H 2.598 0.575 -2.710", "H 1.121 -0.250 -2.677", "H 2.134 -0.305 -1.324", "H 2.054 -1.588 3.321", "H 1.957 -1.755 1.778", "H -2.852 1.210 -1.496", "H -1.760 0.566 -2.394", "H -0.735 -1.197 -1.805", "H -1.221 -1.628 -3.229"], "saddle 1": ["O 0.834 -1.902 -0.910", "Si 0.050 -1.733 0.541", "O -1.473 -2.310 0.391", "O 0.732 -2.694 1.682", "N 0.026 -0.069 0.942", "Si 0.926 1.318 0.474", "O 1.088 1.620 -1.161", "O 2.138 1.924 1.429", "O -0.268 2.461 0.837", "F 2.522 -0.125 -0.024", "N -0.719 -0.118 -2.607", "O -2.966 -0.433 -0.925", "O 3.266 -1.682 1.959", "O -2.904 1.908 0.422", "H 1.651 -1.349 -0.888", "H -2.107 -1.707 -0.070", "H 1.660 -2.440 1.913", "H -0.758 0.184 1.546", "H 1.869 1.179 -1.531", "H 2.966 1.431 1.337", "H -0.020 3.392 0.749", "H -0.199 0.706 -2.252", "H -0.164 -0.952 -2.346", "H -0.838 -0.062 -3.622", "H -1.645 -0.181 -2.127", "H -3.003 0.415 -0.404", "H -3.868 -0.601 -1.236", "H 3.381 -1.148 2.759", "H 3.085 -1.028 1.233", "H -3.309 1.862 1.301", "H -1.953 2.133 0.588"], "intermediate 1": ["O 0.084 -2.796 2.437", "Si 0.052 -1.763 1.147", "O 1.245 -2.159 0.080", "O -1.430 -2.085 0.528", "N 0.259 -0.123 1.568", "Si 1.282 1.190 1.039", "O 2.419 1.861 2.087", "O 1.038 1.959 -0.459", "O 2.445 0.096 0.284", "F 0.117 2.333 1.750", "N -0.348 0.392 -2.371", "O -2.609 0.036 -0.692", "O 0.603 -2.281 -2.580", "O -2.468 2.174 0.972", "H 0.909 -2.841 2.942", "H 1.877 -1.375 0.020", "H -1.888 -1.345 0.057", "H -0.471 0.204 2.201", "H 3.286 1.442 1.993", "H 0.468 2.739 -0.400", "H 2.940 0.488 -0.449", "H 0.270 0.968 -1.757", "H 0.070 -0.551 -2.534", "H -0.491 0.868 -3.267", "H -1.261 0.276 -1.881", "H -2.610 0.813 -0.071", "H -3.520 -0.055 -1.010", "H 1.422 -2.440 -3.073", "H 0.860 -2.341 -1.628", "H -3.010 2.069 1.769", "H -1.542 2.246 1.300"], "saddle 2": ["O 2.063 -1.707 1.081", "Si 0.451 -1.514 1.084", "O 0.056 -0.222 2.029", "O -0.157 -2.928 1.654", "N -0.228 -1.185 -0.493", "Si -2.082 -0.869 -0.678", "O -1.861 -0.745 -2.332", "O -2.407 -2.349 0.060", "O -1.929 0.500 0.317", "F -3.779 -0.554 -0.844", "N 1.142 0.654 -1.736", "O 1.647 2.092 1.608", "O -0.354 2.754 -0.217", "O 3.440 0.487 0.354", "H 2.632 -0.927 0.835", "H -0.747 0.235 1.688", "H -1.065 -3.075 1.316", "H -0.014 -1.979 -1.107", "H -2.677 -0.571 -2.822", "H -3.349 -2.545 0.167", "H -2.781 0.904 0.545", "H 0.754 1.585 -1.553", "H 1.143 0.490 -2.745", "H 0.440 -0.245 -1.100", "H 2.111 0.642 -1.402", "H 1.012 2.458 0.950", "H 1.166 1.310 1.951", "H -0.956 1.996 -0.040", "H -0.894 3.549 -0.094", "H 2.889 1.178 0.808", "H 4.335 0.582 0.713"], "intermediate 2": ["O -0.751 -0.426 -0.680", "Si -0.767 -1.102 0.758", "O 0.348 -2.280 1.031", "O -2.191 -1.737 1.236", "N -0.261 0.213 1.900", "Si 1.474 1.139 1.544", "O 2.191 -0.357 1.803", "O 1.064 2.127 2.824", "O 0.982 1.521 -0.001", "F 2.971 1.915 1.311", "N 1.096 -1.112 -2.500", "O 2.781 1.143 -2.031", "O -4.413 -0.649 0.155", "O -2.938 0.542 -1.795", "H 0.263 0.939 -0.366", "H 1.218 -1.900 1.279", "H -3.030 -1.361 0.854", "H -0.223 -0.137 2.864", "H 3.154 -0.361 1.704", "H 1.731 2.799 3.029", "H 1.526 -2.016 -2.281", "H 0.321 -0.895 -1.796", "H -0.980 0.945 1.922", "H 0.717 -1.147 -3.452", "H 1.815 -0.358 -2.434", "H 3.657 0.949 -1.664", "H 2.219 1.369 -1.249", "H -5.001 -1.307 -0.246", "H -3.989 -0.177 -0.609", "H -2.903 1.507 -1.721", "H -2.080 0.213 -1.388"], "saddle 3": ["O 0.839 -0.384 0.467", "Si -0.708 -0.714 0.279", "O -1.581 0.378 -0.599", "O -1.528 -0.840 1.719", "N -0.829 -2.124 -0.750", "Si 0.360 -1.835 -2.781", "O -0.170 -3.398 -2.940", "O -0.691 -0.606 -3.084", "O 1.659 -1.528 -1.829", "F 1.151 -1.762 -4.240", "N 1.429 0.712 2.852", "O 1.605 2.061 -0.343", "O -0.910 2.878 0.268", "O -1.219 1.873 2.870", "H -1.779 -2.386 -1.023", "H -1.469 1.333 -0.367", "H -1.130 -1.388 2.414", "H -0.392 -2.964 -0.365", "H 0.096 -3.819 -3.772", "H -1.142 -0.187 -2.322", "H 1.481 -1.139 -0.929", "H 2.229 1.352 2.807", "H 1.586 0.032 3.602", "H 0.556 1.248 3.040", "H 1.292 0.216 1.915", "H 1.781 2.048 -1.296", "H 1.362 1.122 -0.109", "H -1.207 3.713 -0.123", "H 0.041 2.764 0.005", "H -1.160 2.352 2.014", "H -1.556 0.991 2.618"], "the products' complex": ["O -2.452 -0.496 -0.007", "Si -1.787 -1.752 0.786", "O -0.454 -2.370 0.061", "O -2.979 -2.884 0.743", "N -1.304 -1.214 2.361", "Si 0.331 1.828 0.772", "O 1.860 2.184 0.242", "O 0.591 0.733 1.956", "O -0.679 1.381 -0.361", "F -0.196 3.197 1.478", "N 0.315 -0.442 -2.142", "O -1.562 3.105 -2.219", "O 1.963 -1.550 0.884", "O 2.982 0.027 -1.185", "H -1.838 0.293 -0.134", "H 0.454 -2.094 0.375", "H -2.797 -3.757 1.121", "H -0.803 -1.892 2.940", "H 1.969 2.973 -0.311", "H -0.138 0.064 2.150", "H -0.099 0.327 -1.543", "H 0.013 -1.344 -1.749", "H -2.042 -0.795 2.930", "H 1.347 -0.374 -2.075", "H 0.012 -0.360 -3.116", "H -2.225 3.665 -1.790", "H -1.250 2.487 -1.504", "H 2.427 -1.147 0.116", "H 1.680 -0.770 1.404", "H 3.904 0.116 -1.468", "H 2.756 0.862 -0.718"]}, "run_times": ["search by a learned potential (OrbMol-v2) plus a model of solvation (31 atoms): 935 s on 32 vCPUs (Intel Xeon).", "convergence of saddles, with the descents to their ends, by B3LYP-D4 in C-PCM water, in PySCF, 4 runs (31 atoms): 695 to 809 s each on 16 vCPUs (AMD EPYC).", "relaxation of the lowest candidates by B3LYP-D4 in C-PCM water, in PySCF, 4 runs (31 atoms): 484 to 684 s each on 16 vCPUs (AMD EPYC, Intel Xeon).", "vibrations by B3LYP-D4 in C-PCM water, in PySCF, 7 runs (31 atoms): 825 to 1,356 s each on 32 vCPUs (AMD EPYC, Intel Xeon).", "def2-TZVPD single points in PySCF, in four functionals in SMD water, and in ωB97M-V also in C-PCM and a vacuum, 8 runs (31 atoms): 618 to 991 s each on 8 vCPUs (AMD EPYC, Intel Xeon).", "search by a learned potential (OrbMol-v2) plus a model of solvation, 2 runs (15 to 16 atoms): 177 to 397 s each on 16 vCPUs (AMD EPYC).", "relaxation of the lowest candidates by B3LYP-D4 in C-PCM water, in PySCF (16 atoms): 183 s on 8 vCPUs (AMD EPYC).", "vibrations by B3LYP-D4 in C-PCM water, in PySCF (16 atoms): 183 s on 16 vCPUs (AMD EPYC).", "relaxation of the lowest candidates by B3LYP-D4 in C-PCM water, in PySCF, 4 runs (2 to 15 atoms): 12 to 152 s each on 4 vCPUs (AMD EPYC).", "vibrations by B3LYP-D4 in C-PCM water, in PySCF, 4 runs (2 to 15 atoms): 7 to 250 s each on 4 vCPUs (AMD EPYC).", "search by a learned potential (OrbMol-v2) plus a model of solvation, 3 runs (2 to 10 atoms): 11 to 237 s each on 4 vCPUs (AMD EPYC).", "def2-TZVPD single points in PySCF, in four functionals in SMD water, and in ωB97M-V also in C-PCM and a vacuum, 5 runs (2 to 16 atoms): 11 to 315 s each on 4 vCPUs (AMD EPYC)."]}